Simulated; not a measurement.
{"formula": "GdFe5P3", "space_group": "Pnma", "property": "relaxed structure and formation energy", "method": {"name": "r²SCAN", "program": "dft", "known_error": "On magnetic metals in our tests, it missed measured formation enthalpies by 0.08 eV per atom and volumes by 2% on average. Its competing phases and elements may have used any of our builds. Put on one zero, their energies agreed within 0.13 meV per atom in nine of ten, but about one magnetic run in fifty ended in another state."}, "notes": ["A learned potential took the relaxation's first steps, and DFT finished it. No distortion of lower symmetry was looked for, except any that an order of spins or orbitals brings, so the crystal may be unstable against one.", "The hull is built from a list of measured and predicted phases of these elements, in the same method. Most of those were relaxed by a learned potential and then loosely by DFT, which in a few left the potential's cell as it was.", "In our tests the cohesive energies of 22 transition metals missed by 0.4 eV per atom on average, and a compound carries its elements' errors in proportion.", "The states at the Fermi level are averaged over about 0.1 eV.", "A label such as Fe1 counts that element's sites, in the structure's order.", "Our list of phases has no other structure of this formula, so none was compared.", "r²SCAN puts the magnetic metals Cr, Fe and Co too low in energy beside many of their compounds, so one that has been made can seem unstable, most of all where that element is among its competing phases. In our tests, the formation energies of CoSb, Co₂P, Zr₂Co, HfCo₂, FeGe, FeSi and Cr₃Si lay about 0.1 to 0.2 eV per atom above measured ones, but those of Pt's alloys with Cr or Fe (CrPt₃, FePt, FePt₃ and Fe₃Pt) lay about as far below.", "r²SCAN can give a metal moments that are too large, or that the real one lacks, and can choose the wrong order."], "values": {"formation_energy_eV_per_atom": -0.603, "energy_above_hull_meV_per_atom": 21, "cohesive_energy_eV_per_atom": 4.77, "band_gap_eV": 0.0, "states_at_fermi_level_per_eV_per_atom": 0.48, "unenhanced_sommerfeld_coefficient_mJ_per_K2_per_mol_of_atoms": 1.12, "density_g_per_cm3": 7.26, "volume_Å3_per_atom": 13.45, "magnetic_order": "antiferromagnetic", "kind_of_order_is_decided_in_this_method": true, "net_moment_μB_per_formula_unit": 0.0, "dimensions_of_bonding": 3, "is_polar": false, "nearest_neighbours_Å": {"Fe–P": 2.27, "Gd–P": 2.83}, "neighbours": {"Gd": "6 P (2 at 2.83 and 4 at 2.84 Å), 11 Fe at 3.11 to 3.51 Å and 2 Gd at 3.64 Å [GdP₆ trigonal prism; 1 more Fe at 3.62 Å]", "Fe1, Fe2 and Fe5": "4 P at 2.33 to 2.43 Å, 5 Fe at 2.54 to 2.84 Å and 3 Gd at 3.11 to 3.23 Å [FeP₄ tetrahedron, angles 100 to 115°]", "Fe3": "4 P (1 at 2.27, 1 at 2.29 and 2 at 2.35 Å), 7 Fe (4 at 2.54, 1 at 2.81 and 2 at 2.90 Å) and 1 Gd at 3.11 Å [FeP₄ tetrahedron, angles 94 to 118°]", "Fe4": "5 P (1 at 2.39, 2 at 2.55 and 2 at 2.57 Å) and 8 Fe at 2.75 to 2.90 Å", "P1 and P2": "7 Fe at 2.27 to 2.57 Å and 2 Gd at 2.83 to 2.84 Å", "P3": "7 Fe at 2.36 to 2.41 Å and 2 Gd at 2.84 Å"}, "lowest_mixture_of_other_formulas": [{"formula": "Fe3P", "space_group": "I-4", "share_of_atoms": 0.667, "formation_energy_eV_per_atom": -0.264, "structure_is_from": "the Materials Project"}, {"formula": "GdP", "space_group": "Fm-3m", "share_of_atoms": 0.222, "formation_energy_eV_per_atom": -1.79, "structure_is_from": "the Materials Project"}, {"formula": "FeP", "space_group": "Pnma", "share_of_atoms": 0.111, "formation_energy_eV_per_atom": -0.45, "structure_is_from": "the Materials Project"}], "energy_above_that_mixture_meV_per_atom": 21}, "structure": {"cell": {"a": 12.338, "b": 3.637, "c": 10.788}, "sites": [["Gd", "4c", 0.2076, 0.25, 0.0879], ["Fe", "4c", 0.1823, 0.25, 0.7906], ["Fe", "4c", 0.1895, 0.25, 0.3814], ["Fe", "4c", 0.4354, 0.25, 0.9639], ["Fe", "4c", 0.4774, 0.25, 0.2204], ["Fe", "4c", 0.4967, 0.25, 0.5901], ["P", "4c", 0.1151, 0.25, 0.5889], ["P", "4c", 0.3779, 0.25, 0.7641], ["P", "4c", 0.3799, 0.25, 0.4115]], "relaxed_in": "r²SCAN", "before_relaxation": {"source": "a calculated one from the Materials Project", "space_group": "Pnma", "cell": {"a": 11.99, "b": 3.68, "c": 10.451}, "sites": [["Gd", "4c", 0.2033, 0.25, 0.0811], ["Fe", "4c", 0.1786, 0.25, 0.7831], ["Fe", "4c", 0.2054, 0.25, 0.3722], ["Fe", "4c", 0.4322, 0.25, 0.9618], ["Fe", "4c", 0.4887, 0.25, 0.2075], ["Fe", "4c", 0.492, 0.25, 0.5955], ["P", "4c", 0.1124, 0.25, 0.5722], ["P", "4c", 0.3757, 0.25, 0.7653], ["P", "4c", 0.4008, 0.25, 0.4034]]}}, "notes_on_the_results": {"notes": ["Through its 6 P, Gd shares faces with 2 Gd, edges with 12 Fe, and corners with 18 Fe. Through their 4 P, Fe1, Fe2 and Fe5 each share edges with 3 Gd and 5 Fe, and corners with 2 Gd and 14 Fe (Fe–P–Fe 98 to 143°). Through its 4 P, Fe3 shares edges with 1 Gd and 7 Fe, and corners with 6 Gd and 10 Fe (Fe–P–Fe 98 to 138°). Through its 5 P, Fe4 shares edges with 2 Gd and 10 Fe, and corners with 6 Gd and 10 Fe (Fe–P–Fe 112 to 139°).", "The formation energy is relative to ferromagnetic hcp Gd, ferromagnetic bcc Fe and black P (measured enthalpies usually start from red P or else from white P, which lies higher).", "The relaxed crystal is itself among the listed phases, one from the Materials Project, and the Materials Project or the COD lists a sample in its space group."]}, "run_times": {"relaxation_and_ground_state": ["The learned potential PET-OMat, first guess at the structure, which DFT may not use (36 atoms): 11 s on 4 vCPUs (Intel Xeon).", "r²SCAN single point (36 atoms, 24 k-points, spin-polarised): 67 s on 4 vCPUs (AMD EPYC).", "r²SCAN single point, 111 runs (spin-polarised): from 18 s (36 atoms, 24 k-points) to 8.5 min (36 atoms, 96 k-points, light settings) on 16 vCPUs, summing to 2.7 h.", "r²SCAN relaxation, 15 runs (36 atoms, spin-polarised): from 69 s (90 k-points, 7 steps) to 4.9 min (90 k-points, 12 steps) on 16 vCPUs, summing to 34 min.", "r²SCAN single point (36 atoms, 96 k-points, spin-polarised, light settings): 16 min on 16 vCPUs (AMD EPYC).", "r²SCAN single point (36 atoms, 96 k-points, spin-polarised, light settings): 31 min on 32 vCPUs (Intel Xeon).", "r²SCAN single point, with its SCF unconverged (36 atoms, 96 k-points, spin-polarised, light settings): 14 min on 16 vCPUs (AMD EPYC).", "r²SCAN single point with band energies (36 atoms, 180 k-points, bands at 146 k-points, spin-polarised): 2.5 min on 16 vCPUs (AMD EPYC).", "Together these used 77 vCPU-hours."]}}